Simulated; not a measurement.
{"formula": "W5RuIr4", "space_group": "P4/mmm", "property": "relaxed structure and formation energy", "method": {"name": "r²SCAN", "program": "dft", "known_error": "On alloys and other crystals with few anions or none in our tests, it missed measured formation enthalpies by 0.05 eV per atom and volumes by 1.5% on average. Its competing phases and elements may have used any of our builds. Put on one zero, their energies agreed within 0.13 meV per atom in nine of ten, but about one magnetic run in fifty ended in another state."}, "notes": ["A learned potential took the relaxation's first steps, and DFT finished it. No distortion of lower symmetry was looked for, except any that an order of spins or orbitals brings, so the crystal may be unstable against one.", "The values with spin–orbit coupling rest on a further run, with no atom moved. All the others leave it out.", "The hull is built from a list of measured and predicted phases of these elements, in the same method. Most of those were relaxed by a learned potential and then loosely by DFT, which in a few left the potential's cell as it was.", "In our tests the cohesive energies of 22 transition metals missed by 0.4 eV per atom on average, and a compound carries its elements' errors in proportion.", "The states at the Fermi level are averaged over about 0.1 eV.", "A label such as W1 counts that element's sites, in the structure's order.", "The formation energy is relative to bcc W, hcp Ru and fcc Ir.", "Our list of phases has no other structure of this formula, so none was compared."], "structure": {"cell": {"a": 2.762, "c": 19.467}, "sites": [["W", "1a", 0, 0, 0], ["W", "2g", 0, 0, 0.2007], ["W", "2g", 0, 0, 0.4017], ["Ru", "1d", 0.5, 0.5, 0.5], ["Ir", "2h", 0.5, 0.5, 0.1003], ["Ir", "2h", 0.5, 0.5, 0.3001]], "relaxed_in": "r²SCAN", "before_relaxation": {"source": "a calculated one from the Alexandria database", "space_group": "P4/mmm", "cell": {"a": 2.78, "c": 19.62}, "sites": [["W", "1a", 0, 0, 0], ["W", "2g", 0, 0, 0.2008], ["W", "2g", 0, 0, 0.4017], ["Ru", "1d", 0.5, 0.5, 0.5], ["Ir", "2h", 0.5, 0.5, 0.1002], ["Ir", "2h", 0.5, 0.5, 0.3003]]}}, "values": {"formation_energy_eV_per_atom": -0.218, "energy_above_hull_meV_per_atom": 44, "cohesive_energy_eV_per_atom": 7.68, "band_gap_eV": 0.0, "states_at_fermi_level_per_eV_per_atom": 0.51, "unenhanced_sommerfeld_coefficient_mJ_per_K2_per_mol_of_atoms": 1.2, "density_g_per_cm3": 20.0, "volume_Å3_per_atom": 14.86, "magnetic_order": "none", "formation_energy_with_spin_orbit_eV_per_atom": -0.208, "band_gap_with_spin_orbit_eV": 0.0, "states_at_fermi_level_with_spin_orbit_per_eV_per_atom": 0.53, "dimensions_of_bonding": 3, "is_polar": false, "nearest_neighbours_Å": {"W–Ru": 2.73, "W–Ir": 2.75}, "neighbours": {"W1": "8 Ir at 2.76 Å and 4 W at 2.76 Å [cuboctahedron]", "W2": "8 Ir (4 at 2.75 and 4 at 2.76 Å) and 4 W at 2.76 Å [cuboctahedron]", "W3": "4 Ru at 2.73 Å, 4 W at 2.76 Å and 4 Ir at 2.78 Å [cuboctahedron]", "Ru": "8 W at 2.73 Å and 4 Ru at 2.76 Å [cuboctahedron]", "Ir1": "8 W at 2.76 Å and 4 Ir at 2.76 Å [cuboctahedron]", "Ir2": "8 W (4 at 2.75 and 4 at 2.78 Å) and 4 Ir at 2.76 Å [cuboctahedron]"}, "shortest_distances_of_other_pairs_Å": {"Ru–Ir": 3.89}, "lowest_mixture_of_other_formulas": [{"formula": "WIr", "space_group": "Pmma", "share_of_atoms": 0.6, "formation_energy_eV_per_atom": -0.301, "structure_is_from": "the Materials Project"}, {"formula": "W2Ru3Ir3", "space_group": "Pm", "share_of_atoms": 0.267, "formation_energy_eV_per_atom": -0.305, "structure_is_from": "OQMD"}, {"formula": "W", "share_of_atoms": 0.133}], "energy_above_that_mixture_meV_per_atom": 44}, "notes_on_the_results": {"notes": ["No lower state came from starting with parallel or opposed spins."]}, "run_times": {"relaxation_and_ground_state": ["The learned potential PET-MAD, first guess at the structure, which DFT may not use (10 atoms): 13 s on 4 vCPUs (AMD EPYC).", "r²SCAN single point, 9 runs (10 atoms): from 9 s (256 k-points, light settings) to 34 s (242 k-points, spin-polarised, light settings) on 4 vCPUs (Intel Xeon), summing to 2.8 min.", "r²SCAN single point, 4 runs (20 atoms, spin-polarised, light settings): from 9 s to 29 s (both of those: 162 k-points) on 16 vCPUs, summing to 66 s.", "r²SCAN relaxation (10 atoms, 242 k-points, 5 steps): 38 s on 4 vCPUs (Intel Xeon).", "r²SCAN relaxation (10 atoms, 676 k-points, 4 steps): 9 s on 16 vCPUs (AMD EPYC).", "r²SCAN single point with band energies (10 atoms, 288 k-points, bands at 177 k-points): 8 s on 16 vCPUs (AMD EPYC).", "r²SCAN single point with density of states (10 atoms, 162 k-points, 1,296-point k-mesh for the density of states): 20 s on 4 vCPUs (Intel Xeon).", "r²SCAN+SOC single point with density of states (10 atoms, 162 k-points, 1,296-point k-mesh for the density of states): 16 s on 16 vCPUs (AMD EPYC).", "Together these used 42 vCPU-minutes."]}}